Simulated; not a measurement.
{"formula": "Rb3K2PuO6", "space_group": "C2/m", "property": "magnetic ground state among collinear orders", "method": {"name": "r²SCAN", "program": "dft", "known_error": "On compounds of Ce, Yb and the actinides in our tests, it told rightly whether a magnet has a net moment or is an antiferromagnet in 29 of 41, and gave moments to 30 of 43 that have no magnetic order."}, "notes": ["The moments are spins alone, and a site's is that within a sphere whose radius is about 0.4 of its atom's shortest bond.", "A label such as O1 counts that element's sites, in the structure's order.", "The values with spin–orbit coupling rest on a further run, with no atom moved and the spins started along c. All the others leave it out. A small change in an actinide's spin doesn't show that the coupling matters little.", "A partly filled 5f shell has several states in r²SCAN, and a calculation can end in one that is up to 0.1 eV per atom above the lowest, with another gap and another ranking of the magnetic orders.", "The moments on plutonium are the spins alone, without the orbital moment, which opposes the spin and is usually as large or larger. The real moments on plutonium, and their order, may be quite different, or they may vanish.", "r²SCAN puts the filled 5f levels of plutonium too high and the empty ones too low, so the real gap may be much wider than r²SCAN's, as it was by 1.5 to 2 eV in our tests of three dioxides.", "With spin–orbit coupling a gap in r²SCAN is usually too narrow, so it needn't be nearer the real one than the gap without."], "caution": "Some of these results are doubtful; see the notes after them.", "structure": {"cell": {"a": 6.551, "b": 11.216, "c": 6.582, "beta": 109.2}, "sites": [["Rb", "2a", 0, 0, 0], ["Rb", "4g", 0, 0.3257, 0], ["K", "4h", 0, 0.1656, 0.5], ["Pu", "2d", 0, 0.5, 0.5], ["O", "4i", 0.3133, 0, 0.691], ["O", "8j", 0.1895, 0.3726, 0.6878]], "relaxed_in": "r²SCAN", "starting_structure": "a calculated one from the Alexandria database"}, "values": {"magnetic_order": "ferromagnetic", "kind_of_order_is_decided_in_this_method": false, "net_moment_μB_per_formula_unit": 1.0, "magnetisation_T": 0.051, "site_moments_μB": {"Pu": 1.21, "O1": -0.07, "O2": -0.07}, "with_spin_orbit": {"sizes_of_spin_moments_μB": {"Pu": 1.11}, "net_spin_moment_μB_per_formula_unit": 0.96}, "without_it_on_the_same_k_points": {"sizes_of_spin_moments_μB": {"Pu": 1.21}, "net_spin_moment_μB_per_formula_unit": 1.0}, "list_of_orders": [{"order": "spins opposed in none of the Pu–Pu pairs at 6.49 Å and all at 6.58 Å", "energy_meV_per_magnetic_atom": -0.1}, {"order": "spins opposed in all of the Pu–Pu pairs at 6.49 Å and all at 6.58 Å", "energy_meV_per_magnetic_atom": -0.1}, {"order": "parallel spins", "energy_meV_per_magnetic_atom": 0}, {"order": "spins opposed in all of the Pu–Pu pairs at 6.49 Å and none at 6.58 Å", "energy_meV_per_magnetic_atom": 0.0}]}, "ground_state": {"method": "r²SCAN", "program": "dft", "energy_above_hull_meV_per_atom": 0}, "notes_on_the_results": {"notes": ["By their coarse meshes of k-points, the list's energies can be several meV off.", "The lowest orders that were compared lie within 1 meV per magnetic atom of each other, so in this method the crystal would order only below about 10 K, if at all, unless other pairs of spins couple more strongly.", "The magnetic order is undecided, since the lowest states are too close to rank with confidence. One of them has opposed spins and no net moment, and the values are for another.", "This is the lowest state found from seven collinear starts. The list's distances and energies, per Pu, are from rougher runs with fewer k-points, on the structure relaxed from parallel spins. With the full k-points, and relaxed only where that promised a gain, the best other state lies within 0.1 meV per Pu of it. In the rougher runs, an opposed order at −0.1 meV per Pu has a gap in r²SCAN that is 0.05 eV wider than parallel spins'. The list leaves out further states, from 0.0 up."]}}